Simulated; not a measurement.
{"formula": "HfZrRh2Sb2", "space_group": "R3m", "property": "large polarons", "method": {"name": "r²SCAN, by Fröhlich's model and Feynman's solution of it, from the band masses, the Born charges and the vibrations at Γ", "program": "dft", "known_error": "In our tests on six simple semiconductors and halides, the electrons' coupling lay within 20% of the value that follows from measurements in five (listed by Devreese, arXiv:cond-mat/0004497) and was half of it in CuCl (whose measured phonon we took from memory), and holes, edges of d or f bands and compounds of Pb, Bi or Po weren't tested."}, "notes": ["Spin–orbit coupling is left out. Where an edge is made of the levels of Hf or Sb, other than s levels, it can change that carrier's mass severalfold, and the other values change with the mass.", "Masses are in electron masses, at the polar phonons' energy from each band edge, and α is the Fröhlich coupling. The model leaves out short-range forces, which can trap a carrier whatever its α.", "Here k is in the reciprocal vectors of the cell that is given.", "The remaining notes are on the crystal's structure and ground state.", "The gap in r²SCAN is typically 20 to 30% too narrow, by our tests."], "caution": "Some of these results are doubtful; see the notes after them.", "structure": {"cell": {"a": 4.441, "c": 21.761}, "sites": [["Hf", "3a", 0, 0, 0], ["Zr", "3a", 0, 0, 0.4999], ["Rh", "3a", 0, 0, 0.1245], ["Rh", "3a", 0, 0, 0.6254], ["Sb", "3a", 0, 0, 0.2504], ["Sb", "3a", 0, 0, 0.7496]], "relaxed_in": "r²SCAN", "starting_structure": "a calculated one from the Alexandria database"}, "values": {"electron_frohlich_coupling": 0.549, "electron_polaron_binding_meV": 16, "electron_polaron_mass_m_e": 1.6, "hole_frohlich_coupling": 0.339, "hole_polaron_binding_meV": 10, "hole_polaron_mass_m_e": 0.54, "mean_longitudinal_polar_phonon_meV": 29}, "ground_state": {"method": "r²SCAN", "program": "dft", "energy_above_hull_meV_per_atom": 0, "magnetic_order": "none"}, "notes_on_the_results": {"notes": ["ε∞ is 14.84 and ε₀ is 21.1, and 1/ε∞ − 1/ε₀, as a mean over directions, is 0.0201. The longitudinal polar modes that screen most lie at about 30 meV.", "Electrons, at the zone-boundary point k = (0, 0.5, 1): the conductivity mass is 1.5, and α uses ⟨√m⟩² = 1.6. Summed over the polar modes, α is 0.55, and with a mean phonon of 29 meV the length √(ħ/2mω) is 8.9 Å. The polaron is bound by 16.3 meV, and its mass is 1.6. By direction and band, the masses run from about 1.1 to 4.3 or more, so one mass stands for them only roughly.", "Holes, at Γ: the conductivity mass is 0.51, and α uses ⟨√m⟩² = 0.62, over 3 bands. Summed over the polar modes, α is 0.34, and with a mean phonon of 29 meV the length √(ħ/2mω) is 14.5 Å. The polaron is bound by 10.0 meV, and its mass is 0.54. By direction and band, the masses run from about 0.17 to 3.1 or more, so one mass stands for them only roughly.", "Each band within 0.12 eV of an edge is calculated out to 0.4 Å⁻¹ from it, and interpolated smoothly between the calculated directions. The conductivity mass is from the carriers' mean squared speed in those bands, by Boltzmann's weights. Their kT is set to two fifths of the phonons' energy, so that a parabolic band's current would be carried at that energy.", "For the coupling and the range of masses, a band is taken as a parabola in each direction, which understates α and the polaron's mass where it flattens further out. Where it doesn't reach the phonons' energy, the parabola is fitted where it comes nearest to that, and is rough. In the coupling, a split-off band counts by its Boltzmann factor at 300 K, or is left out if it's over 0.04 eV away and flat in some direction. A polaron's mass is the conductivity mass times the factor that Feynman's whole solution gives for the ellipsoid that best fits its band.", "With so narrow a calculated gap, ε∞ and a light band's mass can be far off, and the polarons' values with them."]}, "run_times": {"this_property": ["r²SCAN DFPT Γ-point phonons, permittivity and Born charges with their ground state (6 atoms, 108 k-points, further k-points of its own for the field's response): 83 s on 4 vCPUs (Intel Xeon).", "r²SCAN single point with band energies, 2 runs (6 atoms, 108 k-points): 15 s (bands at 56 k-points) and 21 s (bands at 98 k-points) on 4 vCPUs (Intel Xeon).", "r²SCAN single point with band energies (6 atoms, 108 k-points, bands at 169 k-points): 45 s on 4 vCPUs (Intel Xeon).", "Together these used 11 vCPU-minutes."]}}